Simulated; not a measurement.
{"formula": "Ba2Pd5Ga3", "space_group": "Ibam", "property": "Bader charges", "method": {"name": "r²SCAN, with Bader's analysis of the density", "program": "our DFT code", "known_error": "In our tests on over 100 crystals, our DFT code's and VASP's mean charges of an element differed by 0.01 e in the median, and by about 0.3 e at most, in perchlorates, where our DFT code's match a calculation with all the electrons."}, "notes": ["Sites are numbered by element in the order of the structure's list, and are given only where an element's atoms differ by 0.05 e or more.", "A Bader charge is not an oxidation state: in a salt it's usually smaller, and in an alloy it also counts how the atoms share the space.", "Our own script averages the atoms' charges, and gives any maximum of the density on a bond between two like atoms of a non-metal or metalloid to those atoms.", "Electrons between the atoms, as in an electride, count as an atom's unless the density has a maximum there."], "values": {"mean_charges_e": {"Ba": 1.29, "Pd": -0.69, "Ga": 0.29}, "charges_of_unlike_sites_e": {"Pd1": -0.68, "Pd2": -0.6, "Pd3": -0.78, "Ga1": 0.32, "Ga2": 0.27}, "mean_basin_volumes_Å3": {"Ba": 24.7, "Pd": 22.5, "Ga": 16.7}}, "structure": {"cell": {"a": 10.077, "b": 12.91, "c": 6.516}, "sites": [["Ba", "8j", 0.2488, 0.3655, 0], ["Pd", "4a", 0, 0, 0.25], ["Pd", "8g", 0, 0.2341, 0.25], ["Pd", "8j", 0.1234, 0.615, 0], ["Ga", "4b", 0.5, 0, 0.25], ["Ga", "8j", 0.1196, 0.1174, 0]], "relaxed_in": "r²SCAN", "starting_structure": "a calculated one from the Alexandria database"}, "ground_state": {"method": "r²SCAN", "program": "our DFT code", "energy_above_hull_meV_per_atom": 79, "magnetic_order": "none"}, "run_times": {"this_property": ["Our DFT code, r²SCAN single point with Bader charges (20 atoms, 256 k-points): 59 s on 16 vCPUs (Intel Xeon)."]}}